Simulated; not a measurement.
{"formula": "Pu5Pb4", "space_group": "P6_3/mcm", "property": "relaxed structure and formation energy", "method": {"name": "r²SCAN", "program": "dft", "known_error": "On compounds of Pa to Cm in our tests, with or without rVV10, it missed over 50 measured formation enthalpies by 0.07 to 0.08 eV per atom and 147 volumes by 2.2% on average."}, "notes": ["A learned potential took the relaxation's first steps, and DFT finished it. No distortion of lower symmetry was looked for, except any that an order of spins or orbitals brings, so the crystal may be unstable against one.", "The values with spin–orbit coupling rest on a further run, with no atom moved and the spins started along c. All the others leave it out. With Pa to Cm we haven't tested the coupling's effect on the formation energy against measurement, and it can differ much between functionals and between programs.", "The hull is built from a list of measured and predicted phases of these elements, in the same method. Most of those were relaxed by a learned potential and then loosely by DFT, which in a few left the potential's cell as it was.", "In our tests the cohesive energies of Th to Cm missed by up to 1 eV per atom.", "Without spin–orbit coupling, which lowers free atoms of Tl, Pb, Bi and Po, the cohesive energy is too high.", "The density takes Pu's mass number as 244.", "The states at the Fermi level are averaged over about 0.1 eV.", "A label such as Pu1 counts that element's sites, in the structure's order.", "The formation energy is relative to distorted δ-Pu (not its usual form, antiferromagnetic in r²SCAN, unlike the real metal) and fcc Pb.", "A partly filled 5f shell has several states in r²SCAN, and a calculation can end in one that is up to 0.1 eV per atom above the lowest, with another gap and another ranking of the magnetic orders. In our tests, r²SCAN's volumes for metals with moments on plutonium ran from 6% too small to 10% too large.", "The moments on plutonium are the spins alone, without the orbital moment, which opposes the spin and is usually as large or larger. The real moments on plutonium, and their order, may be quite different, and in many such metals they vanish. With five 5f electrons plutonium's real moment is about 1 μB at most, and with six it is zero, so a larger spin here doesn't mean a larger real moment.", "Plutonium has no stable isotope, so this crystal is radioactive.", "DFT can miss strong correlation in the 5f bands of plutonium, so the real states at the Fermi level may be quite different.", "r²SCAN can give a metal moments that are too large, or that the real one lacks, and can choose the wrong order."], "caution": "Some of these results are doubtful; see the notes after them.", "values": {"formation_energy_eV_per_atom": -0.481, "energy_above_hull_meV_per_atom": 0, "cohesive_energy_eV_per_atom": 3.53, "band_gap_eV": 0.0, "states_at_fermi_level_per_eV_per_atom": 1.26, "unenhanced_sommerfeld_coefficient_mJ_per_K2_per_mol_of_atoms": 2.96, "density_g_per_cm3": 13.01, "volume_Å3_per_atom": 29.06, "magnetic_order": "ferromagnetic", "kind_of_order_is_decided_in_this_method": true, "net_moment_μB_per_formula_unit": 29.23, "formation_energy_with_spin_orbit_eV_per_atom": -0.465, "band_gap_with_spin_orbit_eV": 0.0, "states_at_fermi_level_with_spin_orbit_per_eV_per_atom": 1.22, "dimensions_of_bonding": 3, "is_polar": false, "nearest_neighbours_Å": {"Pu–Pb": 3.22, "Pu–Pu": 3.3}, "neighbours": {"Pu1": "8 Pu (2 at 3.30 and 6 at 3.75 Å) and 6 Pb at 3.47 Å", "Pu2": "7 Pb at 3.22 to 3.36 Å and 4 Pu at 3.75 Å", "Pb1": "6 Pu at 3.29 Å and 2 Pb at 3.30 Å", "Pb2": "9 Pu at 3.22 to 3.47 Å"}, "lowest_mixture_of_other_formulas": [{"formula": "PuPb", "space_group": "P4/mmm", "share_of_atoms": 0.778, "formation_energy_eV_per_atom": -0.475, "structure_is_by_analogy": true}, {"formula": "Pu3Pb", "space_group": "Pm-3m", "share_of_atoms": 0.222, "formation_energy_eV_per_atom": -0.47}], "energy_above_that_mixture_meV_per_atom": -8}, "structure": {"cell": {"a": 9.573, "c": 6.592}, "sites": [["Pu", "4d", "1/3", "2/3", 0], ["Pu", "6g", 0.2979, 0, 0.25], ["Pb", "2b", 0, 0, 0], ["Pb", "6g", 0.6349, 0, 0.25]], "relaxed_in": "r²SCAN", "before_relaxation": {"source": "a calculated one from the Open Quantum Materials Database", "space_group": "P6_3/mcm", "cell": {"a": 9.535, "c": 6.556}, "sites": [["Pu", "4d", "1/3", "2/3", 0], ["Pu", "6g", 0.3025, 0, 0.25], ["Pb", "2b", 0, 0, 0], ["Pb", "6g", 0.6379, 0, 0.25]]}}, "notes_on_the_results": {"notes": ["Learned potentials relaxed some other structures of this formula and put them higher, and DFT didn't calculate them, so one may still be lower. The nearest is in space group Pnma, and is estimated to lie about 35 meV per atom higher.", "The relaxed crystal is itself among the listed phases, one built by analogy with a form of Th₅Pb₄."]}, "run_times": {"relaxation_and_ground_state": ["r²SCAN single point (18 atoms, 36 k-points, spin-polarised): 2.9 min on 4 vCPUs (AMD EPYC).", "r²SCAN single point, 12 runs (spin-polarised): from 71 s (18 atoms, 96 k-points, light settings) to 57 min (72 atoms, 24 k-points, light settings) on 16 vCPUs (AMD EPYC), summing to 2.0 h.", "r²SCAN single point, 2 runs (48 k-points, spin-polarised): 4.6 min (36 atoms, light settings) and 89 min (72 atoms) on 32 vCPUs (AMD EPYC).", "r²SCAN relaxation, 4 runs (spin-polarised): from 3.9 min (18 atoms, 96 k-points, 5 steps) to 4.8 h (72 atoms, 20 k-points, 7 steps) on 16 vCPUs (AMD EPYC), summing to 5.1 h.", "r²SCAN relaxation, with its SCF unconverged (72 atoms, 20 k-points, spin-polarised): 84 min on 16 vCPUs (AMD EPYC).", "r²SCAN relaxation, out of memory (72 atoms, 20 k-points, spin-polarised): 7 s on 32 vCPUs (AMD EPYC).", "r²SCAN single point, with its SCF unconverged (72 atoms, 48 k-points, spin-polarised): 58 min on 32 vCPUs (AMD EPYC).", "r²SCAN single point, out of memory (72 atoms, 48 k-points, spin-polarised): 7 s on 32 vCPUs (AMD EPYC).", "r²SCAN single point with band energies (18 atoms, 216 k-points, bands at 68 k-points, spin-polarised): 3.0 min on 16 vCPUs (AMD EPYC).", "r²SCAN single point with density of states (18 atoms, 45 k-points, 360-point k-mesh for the density of states, spin-polarised): 92 s on 16 vCPUs (AMD EPYC).", "r²SCAN+SOC single point with density of states (18 atoms, 45 k-points, 360-point k-mesh for the density of states): 17 min on 16 vCPUs (AMD EPYC).", "Together these used 224 vCPU-hours."]}}